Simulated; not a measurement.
{"formula": "CuAl2", "space_group": "I4/mcm", "property": "relaxed structure and ground state", "method": {"name": "PBE+D3", "program": "dft", "in_general": "The crystal is relaxed with density functional theory in a plane-wave PAW code, using PBE+D3, with spin. That is PBE, a GGA functional, with the D3(BJ) correction for dispersion forces. DFT starts from a learned potential's guess (PET-MAD or PET-OMat) where that lies near the starting structure, and from the starting structure too where the guess goes far. A few collinear magnetic orders are tried wherever a moment survives, and the relaxation keeps the starting symmetry unless such an order lowers it. All this is at 0 K, for perfectly ordered crystals, without zero-point energy, spin–orbit coupling or a Hubbard U."}, "structure": {"cell": {"a": 5.966, "c": 4.809}, "sites": [["Cu", "4a", 0, 0, 0.25], ["Al", "8h", 0.1581, 0.6581, 0]], "relaxed_in": "PBE+D3", "starting_structure": "a measured one from the Crystallography Open Database", "before_relaxation": {"space_group": "I4/mcm", "cell": {"a": 6.067, "c": 4.877}, "sites": [["Cu", "4a", 0, 0, 0.25], ["Al", "8h", 0.1581, 0.6581, 0]]}}, "values": {"volume_Å3_per_atom": 14.26, "density_g_per_cm3": 4.56, "formation_energy_eV_per_atom": -0.143, "band_gap_eV": 0.0, "magnetic_order": "none"}, "measured": ["Measured at an unlisted temperature: a = 6.067 Å and c = 4.877 Å (Meetsma et al., Journal of Solid State Chemistry, 1989; COD 9012196). The relaxed volume is 4.7% smaller. In the measured cell, the relaxed fractional coordinates put every atom within 0.01 Å of its measured place."], "notes_on_the_results": {"notes": ["Relaxed CuAl₂: space group I4/mcm, 6 atoms in the primitive cell, 14.26 Å³ per atom, 4.56 g/cm³", "Neighbours: Cu has 2 Cu at 2.40 Å and 8 Al at 2.55 Å. Al has 4 Cu at 2.55 Å and 7 Al (1 at 2.67, 2 at 2.86 and 4 at 3.06 Å).", "Formation energy: −0.143 eV per atom, from fcc Cu (space group Fm-3m) and fcc Al (space group Fm-3m).", "Magnetism: no moments. No lower state came from starting with parallel spins.", "Band gap (PBE+D3): none, so it is a metal. The density of states at the Fermi level, averaged over about 0.1 eV, is 0.34 per eV per atom."]}, "run_times": {"this_calculation": ["PBE+D3 single point, 5 runs (6 atoms): from 3 s (360 k-points, spin-polarised, light settings) to 4 s (11×11×11 k-mesh) on 4 vCPUs, summing to 17 s.", "PBE+D3 relaxation, 2 runs (6 atoms): 5 s (8×8×8 k-mesh, 8 steps) and 10 s (11×11×11 k-mesh, 6 steps) on 4 vCPUs.", "PBE+D3 single point with band energies (6 atoms, 8×8×8 k-mesh, bands at 248 k-points): 5 s on 4 vCPUs (AMD EPYC).", "s-dftd3, D3 dispersion energies at several volumes (6 atoms): 1 s on 4 vCPUs (AMD EPYC).", "Together these used 2.5 vCPU-minutes."]}}